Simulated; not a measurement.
{"material": "HfO2 with Al on 6.25% of the cation sites and V on 6.25% of the cation sites, stress-free", "series": ["HfO2 with 2 Al on cation sites and 2 X on cation sites, in a cell of 32 formula units, stress-free: the element X changes", "Fluorite oxides with 2 Al on cation sites and 2 V on cation sites, in a cell of 32 formula units, stress-free: the host changes", "HfO2 with n Al on cation sites and n V on cation sites, in a cell of 32 formula units, stress-free: the number n changes", "HfO2 with 2 X on cation sites and 2 V on cation sites, in a cell of 32 formula units, stress-free: the element X changes"], "method": "Plane-wave PAW DFT in our DFT code, with static nuclei, in a neutral periodic cell of 32 formula units, Hf28Al2V2O64. Structures were searched with the learned potential PET-MAD, which also proposed the steps, and relaxed on r²SCAN+rVV10's forces at the k-point (¼, ¼, ¼). Values in r²SCAN, PBEsol and LDA are each relaxed again in that functional, on its own lattice, and HSE06's are single points on the r²SCAN+rVV10 structures. Energies, gaps and charges are taken on four k-points that include Γ, after a search for lower electronic states, which also tries spin in the main method, and in the others if the gap is narrow. A gap is between the last filled and the first empty level there, a defect's included. The smooth cutoff is centred at 570 eV, or 510 eV in HSE06. The cell's edges are free and its angles held. The polar phase's long axis is a, its polar and spacer layers alternate along b, and its polar axis is c. Space groups are those of the pure oxides. The starting state was tested for a plateau by relaxing its atoms further, towards 0.001 eV/Å, and then its cell if they moved, and any fall of over 0.5 meV per formula unit was kept. The reversed states and any minimum on a route weren't tested so. The cations are in one fixed quasi-random arrangement. Coordinations are Hoppe's effective ones, with their weighted bond lengths. The dopants' and vacancies' sites aren't searched again in the reversed state, so it can differ in energy. Uniform reversal is a climbing elastic band on which the rows of anions along c are held in step, as is the ions' net shift along a and b. The atoms are otherwise free. A barrier is its top over the starting state. That top wasn't tested for a second unstable direction, so a lower way may lie beside it. The polarisation is half the charge that a reversal moves along c, by Berry phases. Those phases, and the images' and the reversed state's energies, are at (¼, ¼, ¼). The steepest slope is the field along c at which the band's own path would run downhill throughout. Nothing is relaxed in a field, so it only estimates the intrinsic coercive field. Real films switch by nuclei and moving walls, at lower fields. The free path holds no atoms, and its barrier depends on the cell's size. It was searched with PET-MAD, on which its way between the saddles rests. The other methods have only the saddle that is highest in the main one.", "known_errors": ["The checks against measurements give mean differences, for r²SCAN+rVV10 unless another method is named. Our marks were set beforehand. A value's is in brackets, and changes between compositions or stresses have to be within 50% of their size, with 80% going the right way.", "The polarisation by the tetragonal route, against spontaneous ones inferred from Y-doped HfO2 films: 12% off on 3 values (mark 20%). This met our marks.", "That polarisation, against √3 times the remanent one of (111) HfO2 films with Ce, Y or Zr: 2.1 times as large on 5 values (mark 20%); the changes are 46% off; 2 of 2 go the right way. This missed our marks. A remanent value counts only the part of a film that is polar and switches.", "The steepest slope of a uniform reversal's energy against its polarisation, on the route where it's least, against the coercive fields along c of (111) HfO2 films with Ce, Y or Zr: 7.7 times as large on 5 values (mark 50%). This missed our marks. Films switch by nuclei and moving walls.", "Barriers have no measured values. Other dopants weren't checked, nor the effects of vacancies or strain.", "VASP's r²SCAN+rVV10 differs by 4% on 22 barriers (of 74 meV per formula unit on average).", "In undoped crystals, on 24 barriers (of 106 meV per formula unit on average), the differences from the RPA are 5% for r²SCAN+rVV10, 7% for r²SCAN, 5% for PBEsol, 9% for LDA and 12% for HSE06.", "The free path is searched twice, the second time harder, and the lower sound one is kept. ", "Our DFT code warns that the Berry phases' mesh is coarse, but 2×2×4 k-points changed 15 polarisations by 0.3% at most.", "Another quasi-random arrangement of the dopants changed 48 uniform barriers by 11% on average, and 37 meV per formula unit at most."], "doubts": ["Some of these results are doubtful; see the notes after them."], "starting_state": {"r²SCAN+rVV10": {"a_b_c_A": [5.29, 4.962, 5.027], "volume_per_cation_site_A3": 32.99, "by_element": {"Al": {"coordination": 5.6, "bond_A": 1.941, "bader_charge_e": 2.6}, "Hf": {"coordination": 6.3, "bond_A": 2.111, "bader_charge_e": 2.73}, "V": {"coordination": 5.0, "bond_A": 1.846, "bader_charge_e": 2.37}, "O": {"coordination": 3.1, "bond_A": 2.071, "bader_charge_e": -1.35}}, "mean_anion_shifts_from_fluorite_A": {"tetragonal_along_a": 0.409, "polar_along_c": 0.195, "antipolar_along_c": 0.266}}, "gap_eV": {"r²SCAN+rVV10": 2.17, "HSE06": 3.34}}, "uniform_reversal": {"by the tetragonal structure": {"motion": "The threefold oxygens go back through their fluorite sites, and the same layers end polar.", "barrier_meV_per_formula_unit": {"r²SCAN+rVV10": 27.4, "PBEsol": 29.1, "LDA": 40.4, "HSE06": 21.2}, "polarisation_uC_per_cm2": {"r²SCAN+rVV10": 34.8, "PBEsol": 36.2, "LDA": 51.1}, "steepest_slope_as_a_field_there_and_back_MV_per_cm": {"LDA": [36.7, 10.8]}, "reversed_state's_energy_meV_per_formula_unit": {"r²SCAN+rVV10": 11.6, "PBEsol": 11.6, "LDA": 10.8}, "no_field": "In r²SCAN+rVV10 and PBEsol the band takes another way, or is too irregular for one.", "r²SCAN+rVV10": {"tetragonal_minimum": "a distorted one, in which only 57% of the Hf and Zr that could have eight bonds keep them", "note": "A structure on the way lies below both polar states, so they're only metastable against it.", "anions'_mean_travel_against_the_cations_A": 0.376, "effective_charge_of_an_anion_over_that_travel_e": -1.91, "images": {"charge_switched_uC_per_cm2": [0.0, 5.9, 11.4, 17.2, 28.1, 36.5, 42.9, 44.0, 47.3, 49.8, 62.2, 69.6], "energy_meV_per_formula_unit": [0.0, 7.0, 17.1, 20.7, 10.8, -6.4, -15.2, 13.1, 27.7, 27.7, 25.7, 17.4, 11.6], "largest_force_left_eV_per_A": 0.08}}, "top": {"r²SCAN+rVV10": {"a_b_c_A": [5.276, 5.017, 5.009], "volume_per_cation_site_A3": 33.15, "by_element": {"Al": {"coordination": 4.5, "bond_A": 1.878, "bader_charge_e": 2.59}, "Hf": {"coordination": 6.1, "bond_A": 2.104, "bader_charge_e": 2.73}, "V": {"coordination": 4.3, "bond_A": 1.788, "bader_charge_e": 2.35}, "O": {"coordination": 2.8, "bond_A": 2.052, "bader_charge_e": -1.35}}, "mean_anion_shifts_from_fluorite_A": {"tetragonal_along_a": 0.385, "polar_along_c": -0.068, "antipolar_along_c": -0.151}}, "gap_eV": {"r²SCAN+rVV10": 2.33, "HSE06": 3.49}}}, "with the layers changing roles": {"motion": "The spacer layers turn polar as the polar ones turn into spacers. Halfway is the Pbcn structure, or the tetragonal one where the antipolar shift vanishes.", "barrier_meV_per_formula_unit": {"r²SCAN+rVV10": 19.0, "PBEsol": 21.5}, "HSE06_along_the_band": {"about": "The r²SCAN+rVV10 top is image 3, where the start is 0. HSE06 was run on each inner image whose r²SCAN+rVV10 energy over the start is positive and exceeds 80% of HSE06's at that top, and its highest counts as its top. Its own path wasn't relaxed.", "energy_by_image_meV_per_formula_unit": {"1": -1.6, "2": -0.8, "3": -5.7, "4": -17.1, "5": -26.9, "6": -31.6, "7": -27.6, "8": -19.2, "9": -12.1, "10": -7.5}}, "polarisation_uC_per_cm2": {"r²SCAN+rVV10": 36.7, "r²SCAN": 31.6, "PBEsol": 38.1, "LDA": 46.2}, "steepest_slope_as_a_field_there_and_back_MV_per_cm": {"r²SCAN+rVV10": [6.4, 7.1], "r²SCAN": [5.5, 8.5], "PBEsol": [6.9, 7.4], "LDA": [10.7, 12.3]}, "reversed_state's_energy_meV_per_formula_unit": {"r²SCAN+rVV10": -9.0, "r²SCAN": -8.8, "PBEsol": -8.3, "LDA": -5.6}, "antipolar_shift_near_halfway_A": {"r²SCAN+rVV10": 0.37, "r²SCAN": 0.38, "PBEsol": 0.37, "LDA": 0.35}, "r²SCAN+rVV10": {"anions'_mean_travel_against_the_cations_A": 0.391, "effective_charge_of_an_anion_over_that_travel_e": -1.93, "images": {"charge_switched_uC_per_cm2": [0.0, 7.7, 15.6, 22.4, 28.9, 33.4, 35.7, 38.7, 43.5, 48.2, 57.4, 65.6, 73.4], "energy_meV_per_formula_unit": [0.0, 6.1, 15.8, 19.2, 15.7, 11.2, 10.0, 11.0, 14.3, 15.6, 9.3, -2.4, -9.0], "largest_force_left_eV_per_A": 0.05}}, "top": {"r²SCAN+rVV10": {"a_b_c_A": [5.468, 4.926, 5.073], "volume_per_cation_site_A3": 34.16, "by_element": {"Al": {"coordination": 5.6, "bond_A": 1.929, "bader_charge_e": 2.6}, "Hf": {"coordination": 5.8, "bond_A": 2.082, "bader_charge_e": 2.73}, "V": {"coordination": 5.0, "bond_A": 1.841, "bader_charge_e": 2.39}, "O": {"coordination": 2.8, "bond_A": 2.043, "bader_charge_e": -1.35}}, "mean_anion_shifts_from_fluorite_A": {"tetragonal_along_a": 0.493, "polar_along_c": 0.077, "antipolar_along_c": 0.31}}, "gap_eV": {"r²SCAN+rVV10": 2.29, "HSE06": 3.43}}}, "across the cation planes": {"motion": "The threefold oxygens go on through a plane of cations, by the Pbcm structure. That moves charge the opposite way to the other two routes.", "barrier_meV_per_formula_unit": {"r²SCAN+rVV10": 136.1, "r²SCAN": 155.5, "PBEsol": 134.1, "LDA": 129.8, "HSE06": 171.6}, "polarisation_uC_per_cm2": {"r²SCAN+rVV10": 90.2, "r²SCAN": 93.3, "PBEsol": 89.0, "LDA": 84.3}, "steepest_slope_as_a_field_there_and_back_MV_per_cm": {"r²SCAN+rVV10": [12.3, 13.4], "r²SCAN": [13.2, 15.2], "PBEsol": [12.5, 13.8], "LDA": [14.8, 13.5]}, "reversed_state's_energy_meV_per_formula_unit": {"r²SCAN+rVV10": -8.5, "r²SCAN": -10.2, "PBEsol": -6.9, "LDA": -2.4}, "r²SCAN+rVV10": {"anions'_mean_travel_against_the_cations_A": 0.92, "effective_charge_of_an_anion_over_that_travel_e": -2.02, "images": {"charge_switched_uC_per_cm2": [0.0, 8.5, 19.2, 30.9, 45.2, 63.9, 84.3, 102.1, 118.1, 131.3, 143.2, 154.4, 167.1, 173.5, 180.4], "energy_meV_per_formula_unit": [0.0, 8.6, 22.7, 50.6, 81.9, 120.2, 136.2, 128.0, 112.4, 85.8, 66.1, 36.6, 12.6, 0.5, -8.5], "largest_force_left_eV_per_A": 0.07}}, "top": {"r²SCAN+rVV10": {"a_b_c_A": [5.212, 4.904, 4.977], "volume_per_cation_site_A3": 31.8, "by_element": {"Al": {"coordination": 5.1, "bond_A": 1.911, "bader_charge_e": 2.59}, "Hf": {"coordination": 6.3, "bond_A": 2.116, "bader_charge_e": 2.72}, "V": {"coordination": 5.1, "bond_A": 1.866, "bader_charge_e": 2.33}, "O": {"coordination": 3.0, "bond_A": 2.065, "bader_charge_e": -1.34}}, "mean_anion_shifts_from_fluorite_A": {"tetragonal_along_a": 0.363, "polar_along_c": 0.613, "antipolar_along_c": 0.635}}, "gap_eV": {"r²SCAN+rVV10": 2.04, "HSE06": 3.17}}}}, "easiest_uniform_route": {"r²SCAN+rVV10": "with the layers changing roles", "PBEsol": "with the layers changing roles", "LDA": "by the tetragonal structure"}, "lowest_free_path_found": {"search": "PET-MAD relaxed 14 paths, towards 3 reversed states. The one that was kept, by its r²SCAN+rVV10 top, began as the route by the tetragonal structure, taken as a moving front. It has 3 high summits in PET-MAD, of which r²SCAN+rVV10 refined 1.", "barrier_meV_per_formula_unit": {"r²SCAN+rVV10": 11.4, "r²SCAN": 6.5, "PBEsol": 13.2, "LDA": 21.3}, "PET-MAD": {"deepest_well_on_the_way_under_both_polar_states_meV_per_formula_unit": 19}, "r²SCAN+rVV10": {"barrier_eV_per_cell": 0.36, "barrier_over_the_lowest_uniform_one": 0.6, "rows_of_oxygen_at_the_top": {"under a fifth of the way": 0, "on their way": 4, "over four fifths of the way": 4}}, "top": {"r²SCAN+rVV10": {"a_b_c_A": [5.311, 4.997, 5.022], "volume_per_cation_site_A3": 33.32, "by_element": {"Al": {"coordination": 4.7, "bond_A": 1.868, "bader_charge_e": 2.59}, "Hf": {"coordination": 6.0, "bond_A": 2.099, "bader_charge_e": 2.73}, "V": {"coordination": 4.6, "bond_A": 1.81, "bader_charge_e": 2.36}, "O": {"coordination": 2.8, "bond_A": 2.051, "bader_charge_e": -1.35}}, "mean_anion_shifts_from_fluorite_A": {"tetragonal_along_a": 0.41, "polar_along_c": -0.07, "antipolar_along_c": -0.188}}, "gap_eV": {"r²SCAN+rVV10": 2.5, "HSE06": 3.69}}}, "changes": {"from": "HfO2, stress-free", "the barrier to uniform reversal by the tetragonal structure, in meV per formula unit": {"r²SCAN+rVV10": -58.2, "PBEsol": -50.7, "LDA": -38.5, "HSE06": -59.0, "methods_agree_on_the_sign": "yes among these, but there is no value in r²SCAN"}, "the barrier to uniform reversal with the layers changing roles, in meV per formula unit": {"methods_agree_on_the_sign": "yes"}, "the barrier to uniform reversal across the cation planes, in meV per formula unit": {"r²SCAN+rVV10": -31.6, "r²SCAN": -26.5, "PBEsol": -36.4, "LDA": -36.4, "HSE06": -28.5, "methods_agree_on_the_sign": "yes"}, "the barrier on the lowest free path found, in meV per formula unit": {"r²SCAN+rVV10": -49.5, "r²SCAN": -58.9, "PBEsol": -46.8, "LDA": -38.4, "methods_agree_on_the_sign": "yes", "note": "The two paths lead to different reversed states, by different routes, which the methods can rank differently."}, "the polarisation that reverses by the tetragonal structure, in μC/cm²": {"r²SCAN+rVV10": -19.1, "PBEsol": -18.2, "LDA": -5.8, "methods_agree_on_the_sign": "yes among these, but there is no value in r²SCAN"}, "the polarisation that reverses across the cation planes, in μC/cm²": {"r²SCAN+rVV10": 22.0, "r²SCAN": 24.0, "PBEsol": 21.3, "LDA": 16.9, "methods_agree_on_the_sign": "yes"}}, "r²SCAN+rVV10_structure_at_the_top_with_the_layers_changing_roles": {"cell_A": [[10.935, 0.0, 0.0], [0.0, 9.852, 0.0], [0.0, 0.0, 10.146]], "fractional_positions": {"Al": "0.0352 0.0040 0.0111; 0.5486 0.4939 0.5080", "Hf": "0.0282 0.0088 0.5057; 0.9793 0.2354 0.2469; 0.9751 0.2381 0.7588; 0.0211 0.4983 0.0159; 0.0127 0.5030 0.5050; 0.9853 0.7567 0.2592; 0.9753 0.7599 0.7731; 0.2326 0.0098 0.2511; 0.2249 0.0001 0.7633; 0.2794 0.2522 0.0147; 0.2730 0.2517 0.5092; 0.2154 0.4963 0.7601; 0.2721 0.7429 0.9982; 0.2658 0.7413 0.4994; 0.5075 0.9989 0.0119; 0.5131 0.9970 0.5077; 0.4869 0.2646 0.2796; 0.4773 0.2528 0.7547; 0.5322 0.5095 0.9951; 0.4755 0.7378 0.2527; 0.7195 0.0013 0.2595; 0.7149 0.0005 0.7673; 0.7707 0.2468 0.0071; 0.7715 0.2371 0.5037; 0.7253 0.5044 0.2575; 0.7349 0.5069 0.7433; 0.7825 0.7619 0.0150; 0.7808 0.7501 0.5108", "V": "0.2174 0.5008 0.2639; 0.4623 0.7381 0.7410", "O": "0.1565 0.1363 0.1135; 0.1026 0.1375 0.3663; 0.1586 0.1288 0.6183; 0.0763 0.1108 0.8655; 0.0748 0.4002 0.1840; 0.1794 0.4054 0.4142; 0.0711 0.3881 0.6654; 0.1709 0.3906 0.9280; 0.1719 0.6158 0.1260; 0.0914 0.6298 0.3679; 0.1632 0.6176 0.6105; 0.0902 0.6299 0.8747; 0.0749 0.9049 0.1659; 0.1763 0.8941 0.4114; 0.0746 0.8909 0.6663; 0.1685 0.8929 0.9246; 0.4107 0.1417 0.1248; 0.3489 0.1275 0.3685; 0.4041 0.1199 0.6182; 0.3344 0.1256 0.8717; 0.3151 0.3824 0.1921; 0.4321 0.3683 0.4414; 0.3201 0.3536 0.6792; 0.4244 0.3627 0.9236; 0.4191 0.6348 0.0916; 0.3209 0.6181 0.3378; 0.4319 0.6356 0.6019; 0.3358 0.6290 0.8425; 0.3304 0.8678 0.1535; 0.4189 0.8491 0.4143; 0.3173 0.8473 0.6661; 0.4190 0.8553 0.9015; 0.6587 0.1253 0.1144; 0.5935 0.1254 0.3715; 0.6509 0.1178 0.6167; 0.5772 0.1231 0.8681; 0.5739 0.3943 0.1592; 0.6680 0.3803 0.4104; 0.5740 0.3975 0.6656; 0.6777 0.4007 0.9103; 0.6654 0.6275 0.1039; 0.5730 0.6031 0.3542; 0.6722 0.6049 0.5820; 0.5713 0.6384 0.8268; 0.5714 0.8916 0.1744; 0.6694 0.8886 0.4272; 0.5568 0.8713 0.6759; 0.6672 0.8957 0.9328; 0.9175 0.1212 0.0931; 0.8468 0.1153 0.3578; 0.9073 0.1196 0.6091; 0.8227 0.1374 0.8488; 0.8286 0.3589 0.1671; 0.9252 0.3485 0.4164; 0.8250 0.3559 0.6594; 0.9237 0.3617 0.9156; 0.9181 0.6334 0.1144; 0.8446 0.6177 0.3670; 0.9120 0.6250 0.6256; 0.8321 0.6365 0.8652; 0.8248 0.8555 0.1873; 0.9301 0.8559 0.4270; 0.8174 0.8564 0.6798; 0.9277 0.8769 0.9315"}}, "notes_on_the_results": {"doubts": ["In r²SCAN, the reversed state of the route by the tetragonal structure relaxed to a structure nearer to the Pbcn phase. It ended 0.11 Å rms from the pure Pbcn phase, with 0 atoms over 0.7 Å from its sites, and 0% of the way to the monoclinic phase.", "On the route with the layers changing roles none of HSE06's inner points lies above the start, so it's given no barrier.", "In PET-MAD the free path passes through a structure 19 meV per formula unit below both polar states. The barrier that is given counts from the start, and the climb out of that structure is larger.", "The structure found as the free path's top lies no higher than an end of its path in HSE06 (1.6 meV per formula unit), so it's no top there, and isn't given as a barrier."]}, "run_times": ["tighter r²SCAN+rVV10 relaxations of the phases in our DFT code, 14 runs (96 atoms): 60 to 137 s each on 8 vCPUs (AMD EPYC 9755).", "one route's r²SCAN+rVV10 relaxations and elastic bands in our DFT code, with starts and steps from PET-MAD, 4 runs (96 atoms): 971 to 1,859 s each on 8 vCPUs (AMD EPYC 9755).", "a search for paths with PET-MAD, and its r²SCAN+rVV10 saddles in our DFT code, 2 runs (96 atoms): 1,353 to 1,518 s each on 16 vCPUs (Intel Xeon 6975P-C).", "r²SCAN+rVV10 single points in our DFT code, with a search for lower electronic states and Bader charges (96 atoms): 2,618 s on 8 vCPUs (AMD EPYC 9755).", "the phases, bands and saddle relaxed again in r²SCAN, in our DFT code, with steps from PET-MAD (96 atoms): 2,167 s on 8 vCPUs (AMD EPYC 9755).", "tighter r²SCAN relaxations of the phases in our DFT code (96 atoms): 330 s on 8 vCPUs (AMD EPYC 9755).", "r²SCAN single points in our DFT code, with a search for lower electronic states (96 atoms): 1,046 s on 8 vCPUs (AMD EPYC 9755).", "the phases, bands and saddle relaxed again in PBEsol, in our DFT code, with steps from PET-MAD (96 atoms): 1,682 s on 8 vCPUs (AMD EPYC 9755).", "tighter PBEsol relaxations of the phases in our DFT code (96 atoms): 288 s on 8 vCPUs (AMD EPYC 9755).", "PBEsol single points in our DFT code, with a search for lower electronic states (96 atoms): 248 s on 8 vCPUs (AMD EPYC 9755).", "the phases, bands and saddle relaxed again in LDA, in our DFT code, with steps from PET-MAD (96 atoms): 3,577 s on 8 vCPUs (AMD EPYC 9755).", "tighter LDA relaxations of the phases in our DFT code (96 atoms): 245 s on 8 vCPUs (AMD EPYC 9755).", "LDA single points in our DFT code, with a search for lower electronic states (96 atoms): 257 s on 8 vCPUs (AMD EPYC 9755).", "HSE06 single points in our DFT code, with a search for lower electronic states, 3 runs (96 atoms): 14 to 106 s each on one H100.", "r²SCAN+rVV10 single points in our DFT code, with a search for lower electronic states and Berry phases (96 atoms): 3,165 s on 8 vCPUs (AMD EPYC 9755).", "r²SCAN single points in our DFT code, with a search for lower electronic states and Berry phases (96 atoms): 1,950 s on 8 vCPUs (AMD EPYC 9755).", "PBEsol single points in our DFT code, with a search for lower electronic states and Berry phases (96 atoms): 728 s on 8 vCPUs (AMD EPYC 9755).", "LDA single points in our DFT code, with a search for lower electronic states and Berry phases (96 atoms): 909 s on 8 vCPUs (AMD EPYC 9755).", "r²SCAN+rVV10 single points in our DFT code, with a search for lower electronic states, 2 runs (96 atoms): 333 to 349 s each on 8 vCPUs (AMD EPYC 9755, Intel Xeon 6975P-C)."]}